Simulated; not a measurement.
{"formula": "SrCu2SiS4", "space_group": "I-42m", "property": "relaxed structure and formation energy", "method": {"name": "r²SCAN", "program": "dft", "known_error": "On compounds other than oxides and halides in our tests, it missed measured formation enthalpies by 0.06 eV per atom and volumes by 1.6% on average. Its competing phases and elements may have used any of our builds. Put on one zero, their energies agreed within 0.13 meV per atom in nine of ten, but about one magnetic run in fifty ended in another state."}, "notes": ["A learned potential took the relaxation's first steps, and DFT finished it. No distortion of lower symmetry was looked for, except any that an order of spins or orbitals brings, so the crystal may be unstable against one.", "The hull is built from a list of measured and predicted phases of these elements, in the same method. Most of those were relaxed by a learned potential and then loosely by DFT, which in a few left the potential's cell as it was.", "In our tests the cohesive energies of 22 transition metals missed by 0.4 eV per atom on average, and a compound carries its elements' errors in proportion.", "Our list of phases has no other structure of this formula, so none was compared.", "r²SCAN puts Cu's and Ag's filled d levels too high, so such a compound's gap is typically 0.6 to 1.1 eV too narrow, and can close."], "values": {"formation_energy_eV_per_atom": -1.033, "energy_above_hull_meV_per_atom": 31, "cohesive_energy_eV_per_atom": 4.29, "band_gap_eV": 1.72, "gap_is_direct": true, "least_direct_gap_eV": 1.72, "density_g_per_cm3": 3.9, "volume_Å3_per_atom": 19.74, "magnetic_order": "none", "dimensions_of_bonding": 3, "is_polar": false, "nearest_neighbours_Å": {"Si–S": 2.13, "Cu–S": 2.38, "Sr–S": 2.96}, "neighbours": {"Sr": "8 S (4 at 2.96 and 4 at 3.32 Å) [distorted SrS₈ triangular dodecahedron]", "Cu": "4 S at 2.38 Å [CuS₄, with angles of 96 and 141°]", "Si": "4 S at 2.13 Å [SiS₄ tetrahedron]", "S": "1 Si at 2.13 Å, 2 Cu at 2.38 Å and 2 Sr at 2.96 and 3.32 Å"}, "shortest_distances_of_other_pairs_Å": {"Sr–Cu": 3.72, "Cu–Si": 3.72}, "lowest_mixture_of_other_formulas": [{"formula": "Cu3SiS4", "space_group": "I-42m", "share_of_atoms": 0.5, "formation_energy_eV_per_atom": -0.536, "structure_is_from": "Alexandria"}, {"formula": "Sr2SiS4", "space_group": "P2_1/m", "share_of_atoms": 0.438, "formation_energy_eV_per_atom": -1.819, "structure_is_from": "the Materials Project"}, {"formula": "Cu", "share_of_atoms": 0.062}], "energy_above_that_mixture_meV_per_atom": 31}, "measured": ["Measured on Cu2SrSiS4 (trigonal): band gap 3.4 eV.", "Measured on Cu2SrSiS4 (trigonal): band gap 3.04 eV.", "Measured on SrCu2SiS4 (P3121): band gap 3.04 eV (powder, 295 K, diffuse reflectance).", "Measured on Cu2SrSiS4 (phase not stated): density 3.825 g/cm³ (X-ray density, trigonal).", "Measured on Cu2SrSiS4 (trigonal): density 3.825 g/cm³ (from X-ray cell).", "Measured on Cu2SrSiS4 (P31): smallest direct gap 3.4 eV (powder, diffuse reflectance)."], "structure": {"cell": {"a": 6.21, "c": 8.189}, "sites": [["Sr", "2a", 0, 0, 0], ["Cu", "4d", 0, 0.5, 0.25], ["Si", "2b", 0, 0, 0.5], ["S", "8i", 0.1953, 0.1953, 0.3467]], "relaxed_in": "r²SCAN", "before_relaxation": {"source": "a calculated one from the Alexandria database", "space_group": "I-42m", "cell": {"a": 6.204, "c": 8.383}, "sites": [["Sr", "2a", 0, 0, 0], ["Cu", "4d", 0, 0.5, 0.25], ["Si", "2b", 0, 0, 0.5], ["S", "8i", 0.196, 0.196, 0.3482]]}}, "notes_on_the_results": {"notes": ["Through its 8 S, Sr shares edges with 8 Cu and 2 Si, and corners with 8 Sr and 4 Si. Through its 4 S, Cu shares edges with 4 Sr, and corners with 4 Cu (Cu–S–Cu 134°) and 4 Si. Through its 4 S, Si shares edges with 2 Sr, and corners with 4 Sr and 8 Cu.", "The formation energy is relative to fcc Sr (ferromagnetic in r²SCAN, unlike the real metal; the moments lower that metal by about 8 meV per Sr atom), fcc Cu, diamond Si and orthorhombic S₈.", "No moments survive from a start with parallel spins.", "The band gap is direct, at the zone-boundary point k = (0, 0, 1). Here k is in the reciprocal axes of the conventional cell."]}, "run_times": {"relaxation_and_ground_state": ["The learned potential PET-MAD, first guess at the structure, which DFT may not use (8 atoms): 11 s on 4 vCPUs (Intel Xeon).", "r²SCAN single point, 2 runs (8 atoms): 10 s (6×6×6 k-mesh) and 12 s (75 k-points, spin-polarised) on 4 vCPUs (AMD EPYC).", "r²SCAN relaxation (8 atoms, 75 k-points, 5 steps): 14 s on 4 vCPUs (AMD EPYC).", "r²SCAN single point with band energies, 2 runs (8 atoms, 75 k-points): 8 s (bands at 11 k-points) and 17 s (bands at 59 k-points) on 4 vCPUs (AMD EPYC).", "Together these used 4.8 vCPU-minutes."]}}